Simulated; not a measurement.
{"formula": "AgPbBiSe3", "space_group": "P2_1/m", "property": "electric field gradients and quadrupole couplings", "method": {"name": "r²SCAN+rVV10", "program": "dft", "known_error": "In our tests on 74 crystals, 83 quadrupole couplings of various elements lay typically 10% from the measured ones, and within 25% four times in five, though small ones can be far off."}, "notes": ["The gradients are for atoms at rest. Vzz is the tensor's principal value of largest size. A coupling is the size of eQVzz/h, for the isotope's tabulated quadrupole moment Q (Stone, IAEA, INDC(NDS)-0833, 2021, and for Bi arXiv:2503.19488). A site's number counts its element's sites in the structure's order. The gradients are calculated with harder PAW data than usual, which can change the gradients at elements other than Bi by about a tenth.", "Spin–orbit coupling is left out, which can move the gradients at and beside Pb and Bi. In our tests it moved some heavy elements' by next to nothing, and Bi's in Bi₂Se₃ by over half.", "The remaining notes are on the crystal's structure and ground state.", "The ground state's two gaps alone don't show whether spin–orbit coupling has inverted the bands.", "r²SCAN+rVV10 puts Cu's and Ag's filled d levels too high, so such a compound's gap is typically 0.6 to 1.1 eV too narrow, and can close.", "With spin–orbit coupling a gap in r²SCAN+rVV10 is usually too narrow, unless the bands are inverted, so it needn't be nearer the real one than the gap without."], "structure": {"cell": {"a": 8.441, "b": 4.151, "c": 9.297, "beta": 102.26}, "sites": [["Ag", "2e", 0.0792, 0.25, 0.0883], ["Pb", "2e", 0.2035, 0.25, 0.7655], ["Bi", "2e", 0.6813, 0.25, 0.6477], ["Se", "2e", 0.0898, 0.25, 0.3785], ["Se", "2e", 0.5711, 0.25, 0.3372], ["Se", "2e", 0.7399, 0.25, 0.9888]], "relaxed_in": "r²SCAN+rVV10", "starting_structure": "a calculated one from the Alexandria database"}, "values": {"sites": {"Ag": {"Vzz_1e21_V_per_m2": -1.54, "asymmetry": 0.32}, "Pb": {"Vzz_1e21_V_per_m2": 14.0, "asymmetry": 0.27}, "Bi": {"Vzz_1e21_V_per_m2": -3.77, "asymmetry": 0.43, "Vzz_axis": "along c (towards a neighbouring Se)", "isotope": "209Bi", "quadrupole_coupling_size_MHz": 38.4, "highest_NQR_line_MHz": 6.31}, "Se1": {"Vzz_1e21_V_per_m2": -8.6, "asymmetry": 0.19}, "Se2": {"Vzz_1e21_V_per_m2": 2.63, "asymmetry": 0.09}, "Se3": {"Vzz_1e21_V_per_m2": 3.85, "asymmetry": 0.14}}}, "ground_state": {"method": "r²SCAN+rVV10", "program": "dft", "energy_above_hull_meV_per_atom": 43, "magnetic_order": "none"}, "notes_on_the_results": {"notes": ["By Löwdin's projections, Bi's p orbital along the axis of Vzz holds 0.78 electrons, and the two across it 0.77 each on average. These counts move charge from anions to cations, so they compare only between sites with like neighbours, and to about 0.03 electron. In our tests an imbalance of under 0.2 electron followed the gradient poorly."]}, "run_times": {"this_property": ["r²SCAN+rVV10 single point with electric field gradients (12 atoms, 120 k-points, 800 eV cutoff): 16 s on 16 vCPUs (AMD EPYC).", "r²SCAN+rVV10 single point (12 atoms, 120 k-points): 22 s on 16 vCPUs (Intel Xeon).", "Together these used 10 vCPU-minutes."]}}